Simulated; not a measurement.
{"property": "binding energies and charge levels of a defect pair", "host": "wurtzite AlN", "formula": "AlN", "space_group": "P6_3mc", "defect": "Li on a site of Al next to Zn on a site of Al", "symbol": "Li_Al–Zn_Al", "method": "The defects' values and the gaps are calculated by DFT, and not measured. The main ones are the hybrid HSE06's, with PBE0's and r²SCAN's beside them where those were obtained. The program is the DFT code, a plane-wave PAW code, at 420 eV, with one mean-value k-point in each supercell. In every functional the cell is held at r²SCAN's lattice, and the host's sites and the distances between them are r²SCAN's. At each charge r²SCAN relaxed many starts in the small cell (sites, bonds made or broken, spins and random moves), and the best of those in the main cell. HSE06 then relaxed the best few at the charges that might be stable, with further starts where a carrier might settle on one atom. PBE0, whose gap is wider, relaxed HSE06's lowest states again. Charged cells have Kumagai and Oba's correction (Phys. Rev. B 89, 195205), by our own code, with the static permittivity. Band edges are the perfect crystal's in the same functional, a hybrid's from a coarse mesh plus r²SCAN's change to a fine one, and they aren't shifted to the measured gap. As a check of the size, r²SCAN's lowest structures were relaxed again in the large cell. There is no spin–orbit coupling, dispersion term or vibrational energy. Each run's spin is collinear and fixed. Open shells with no net spin were tried only on dangling bonds in a covalent crystal, or where some moments had turned over by themselves. Holes on separate anions were mostly tried only with parallel spins, so their net spin is undecided.", "known_error": "Against 60 measured levels of pairs, most of them in Si and none a deep one in an oxide, this method's HSE06 missed by 0.09 eV on average and by at most 0.42, so close levels or spins may be in the wrong order, and 14 of the 60 came out metastable or at or beyond a band's edge. Against 18 measured binding energies HSE06 missed by 0.21 eV on average and by at most 0.74, nearly always binding too strongly. Other functionals' values weren't checked against measurements. Levels in wide-gap oxides and nitrides are probably less sure, since they move with the share of exact exchange. The large cell moved about 95% of r²SCAN's levels and bindings by 0.09 eV or less, though it tends to move a layered host's further. Searching 61 defects again, with three times the random moves, found a lower state in HSE06 for 5 of them, by 0.2 to 0.5 eV, and at 7 of 183 stable charges.", "definitions": "The two parts are nearest neighbours of their kinds of site, and an interstitial lies beside its partner or on an atom beside it. A binding energy is the separate parts' energy less the pair's, so it's positive where they attract. At a fixed charge the parts share it in the cheapest way that their counted states allow, which may leave a hole (h⁺) or an electron (e⁻) to the crystal. At a given Fermi level each has its own stable charge, and electrons come and go at that level. A neutral defect is the lowest of its neutral state and its charged ones with their carriers given to the crystal, at the band's edge or self-trapped. Each charge has the lowest sites, shape and spin that were found for it, so a level may join states on unlike sites. Levels are thermodynamic. Stable charges, structures and unlabelled values are HSE06's. A level at or just beyond an edge is of a localised state, and may lie inside the real gap, above all where HSE06's is too narrow. Another functional's values are for the same charges, from its own valence band, and may lie outside its own gap. They're left out where no such state was obtained in it, or its lowest isn't counted. A state isn't counted if a carrier has over 30% of its weight spread on the far half of the atoms, so shallow, hydrogen-like levels are missing, and such a donor or acceptor shows as charged across the gap. Nor is one in which the host breaks down at an extreme charge, by joining its anions with more holes than the parts bring or by further atoms leaving their sites, though most that have a milder charge's shape do count, as do most pairs with v_O at +2. Such states weren't searched in full. A state's energy is its cell's less the perfect cell's, with its electrons exchanged at the valence band's top and no reservoir for its atoms. Its nearest atoms are in Å from its middle. An atom's moment is the spin in its share of the cell, which can be a neighbour's dangling bond's. A small v is a vacancy.", "notes_with_values_in_HSE06_unless_they_name_another_method": ["Some of these results are doubtful; see the notes after them."], "band_gap_eV": {"HSE06": 5.6, "PBE0": 6.32, "r2SCAN": 4.88}, "binding_energies": {"at_fixed_charge": [{"reaction": "Li_Al(+1) + Zn_Al(0) → Li_Al–Zn_Al(+1)", "binding_eV": {"HSE06": 0.17, "PBE0": 0.17, "r2SCAN": 0.19, "r2SCAN_in_the_large_cell": 0.19}}, {"reaction": "Li_Al(0) + Zn_Al(0) → Li_Al–Zn_Al(0)", "binding_eV": {"HSE06": 0.33, "PBE0": 0.34, "r2SCAN": 0.28, "r2SCAN_in_the_large_cell": 0.26}}, {"reaction": "Li_Al(0) + Zn_Al(-1) → Li_Al–Zn_Al(-1)", "binding_eV": {"HSE06": 0.31, "PBE0": 0.32, "r2SCAN": 0.31, "r2SCAN_in_the_large_cell": 0.29}}, {"reaction": "Li_Al(-1) + Zn_Al(-1) → Li_Al–Zn_Al(-2)", "binding_eV": {"HSE06": -0.25, "PBE0": -0.25, "r2SCAN": -0.27, "r2SCAN_in_the_large_cell": -0.27}}, {"reaction": "Li_Al(-2) + Zn_Al(-1) → Li_Al–Zn_Al(-3)", "binding_eV": {"HSE06": -1.17, "PBE0": -1.17, "r2SCAN": -1.17, "r2SCAN_in_the_large_cell": -1.14}}], "by_fermi_level_in_HSE06": [{"fermi_level": "the valence band's top", "reaction": "Li_Al(+1) + Zn_Al(+1) + e⁻ → Li_Al–Zn_Al(+1)", "doubt": "Undecided, since in HSE06 it would move by +1.6 eV with the rearranged states that aren't counted.", "binding_eV": {"HSE06": 0.04}}, {"fermi_level": "mid-gap", "reaction": "Li_Al(-2) + Zn_Al(-1) → Li_Al–Zn_Al(-3)", "binding_eV": {"HSE06": -1.17}}, {"fermi_level": "the conduction band's bottom", "reaction": "Li_Al(-2) + Zn_Al(-1) → Li_Al–Zn_Al(-3)", "binding_eV": {"HSE06": -1.17}}], "between_neutral_defects_in_HSE06": {"binding_eV": {"HSE06": 0.33}, "with_their_carriers_in_the_crystal": []}, "further_apart_in_r2SCAN": {"charge": -3, "about": "Some pairings beyond nearest neighbours, on the nearest pair's kinds of site, each relaxed once at its spin, with no search. A negative energy means that it's bound more strongly.", "pairings": [{"sites_apart_Å": 4.37, "energy_above_the_nearest_pair_eV": {"r2SCAN": -0.48}}, {"sites_apart_Å": 4.37, "energy_above_the_nearest_pair_eV": {"r2SCAN": -0.45}}, {"sites_apart_Å": 4.37, "energy_above_the_nearest_pair_eV": {"r2SCAN": -0.42}}]}}, "stable_charges_in_HSE06": [1, 0, -1, -2, -3], "charge_transition_levels": [{"transition": "(+1/0)", "above_valence_band_eV": {"HSE06": 0.32, "PBE0": 0.68, "r2SCAN": 0.0, "r2SCAN_in_the_large_cell": 0.01}, "below_conduction_band_in_HSE06_eV": 5.28}, {"transition": "(0/-1)", "above_valence_band_eV": {"HSE06": 0.92, "PBE0": 1.29, "r2SCAN": 0.52, "r2SCAN_in_the_large_cell": 0.52}, "below_conduction_band_in_HSE06_eV": 4.68}, {"transition": "(-1/-2)", "above_valence_band_eV": {"HSE06": 1.66, "PBE0": 2.04, "r2SCAN": 1.2, "r2SCAN_in_the_large_cell": 1.2}, "below_conduction_band_in_HSE06_eV": 3.94}, {"transition": "(-2/-3)", "above_valence_band_eV": {"HSE06": 2.73, "PBE0": 3.1, "r2SCAN": 2.26, "r2SCAN_in_the_large_cell": 2.22}, "below_conduction_band_in_HSE06_eV": 2.87}], "parts_alone": {"Li_Al": {"stable_charges_in_HSE06": [1, 0, -1, -2], "charge_transition_levels": [{"transition": "(+1/0)", "above_valence_band_eV": {"HSE06": 0.48, "PBE0": 0.85, "r2SCAN": 0.08, "r2SCAN_in_the_large_cell": 0.07}, "below_conduction_band_in_HSE06_eV": 5.12}, {"transition": "(0/-1)", "above_valence_band_eV": {"HSE06": 1.1, "PBE0": 1.47, "r2SCAN": 0.63, "r2SCAN_in_the_large_cell": 0.63}, "below_conduction_band_in_HSE06_eV": 4.5}, {"transition": "(-1/-2)", "above_valence_band_eV": {"HSE06": 1.81, "PBE0": 2.18, "r2SCAN": 1.35, "r2SCAN_in_the_large_cell": 1.36}, "below_conduction_band_in_HSE06_eV": 3.79}]}, "Zn_Al": {"stable_charges_in_HSE06": [1, 0, -1], "charge_transition_levels": [{"transition": "(+1/0)", "above_valence_band_eV": {"HSE06": 0.13, "PBE0": 0.48, "r2SCAN": -0.14, "r2SCAN_in_the_large_cell": -0.15}, "below_conduction_band_in_HSE06_eV": 5.47}, {"transition": "(0/-1)", "above_valence_band_eV": {"HSE06": 0.9, "PBE0": 1.27, "r2SCAN": 0.55, "r2SCAN_in_the_large_cell": 0.56}, "below_conduction_band_in_HSE06_eV": 4.7}]}}, "states": [{"method": "HSE06", "charge": 3, "stable_for_fermi_levels_eV": null, "net_spin_μB": 0, "structure": "One Li lies 0.62 Å from a 4-fold site of Al, with 4 N at 1.96 to 2.45 Å and 1 Zn at 2.61 Å. One Zn lies on a 4-fold site of Al, with 4 N at 1.96 to 1.98 Å and 1 Li at 2.61 Å. Those two atoms are 2.61 Å apart.", "energy_eV": {"HSE06": -2434.165}, "of_which_Kumagai_Oba_correction_eV": 1.355}, {"method": "HSE06", "charge": 2, "stable_for_fermi_levels_eV": null, "net_spin_μB": 3, "structure": "One Li lies 0.48 Å from a 4-fold site of Al, with 3 N at 1.94 to 2.05 Å. One Zn lies on a 4-fold site of Al, with 4 N at 1.93 to 2.05 Å. Those two atoms are 2.66 Å apart. Its largest moments, in μB, are 0.74 on N, 0.74 on N, -0.74 on N, 0.67 on N, 0.47 on N and 0.39 on N. With opposed moments it may be a broken-symmetry stand-in, in which case the true spin state and the gaps to other spins may differ.", "energy_eV": {"HSE06": -2436.877}, "of_which_Kumagai_Oba_correction_eV": 0.67}, {"method": "HSE06", "charge": 1, "stable_for_fermi_levels_eV": [0.0, 0.32], "net_spin_μB": 2, "structure": "One Li lies on a 4-fold site of Al, with 4 N at 1.93 to 2.20 Å. One Zn lies on a 4-fold site of Al, with 4 N at 1.94 to 2.19 Å. Those two atoms are 3.05 Å apart. Its largest moments, in μB, are 0.75 on N, 0.74 on N, -0.74 on N, 0.61 on N and 0.13 on N. With opposed moments it may be a broken-symmetry stand-in, in which case the true spin state and the gaps to other spins may differ.", "energy_eV": {"HSE06": -2436.965}, "of_which_Kumagai_Oba_correction_eV": 0.151, "nearest_atoms": ["Li -1.52 -0.01 0.06", "Zn 1.52 0.01 -0.06", "N -1.62 -0.03 1.99", "N 1.51 1.88 -0.56", "N 0.03 -1.10 -0.63", "N 3.13 -0.99 -0.56", "N -1.60 1.99 -0.62", "N 1.50 -0.04 2.13", "N -3.34 -1.05 -0.62"], "next_state_found": {"method": "HSE06", "higher_by_eV": {"HSE06": 0.01}, "net_spin_μB": 4, "structure": "One Li lies on a 4-fold site of Al, with 4 N at 1.97 to 2.16 Å. One Zn lies on a 4-fold site of Al, with 4 N at 1.94 to 2.19 Å. Those two atoms are 3.07 Å apart. Its largest moments, in μB, are 0.75 on N, 0.74 on N, 0.73 on N, 0.61 on N, 0.14 on Li and 0.14 on N."}}, {"method": "HSE06", "charge": 0, "stable_for_fermi_levels_eV": [0.32, 0.92], "net_spin_μB": 3, "structure": "One Zn lies on a 4-fold site of Al, with 4 N at 1.98 to 2.04 Å. One Li lies on a 4-fold site of Al, with 4 N at 1.96 to 2.13 Å. Those two atoms are 2.97 Å apart. Its largest moments, in μB, are 0.74 on N, 0.74 on N, 0.69 on N, 0.18 on N and 0.12 on Li.", "energy_eV": {"HSE06": -2436.648}, "of_which_Kumagai_Oba_correction_eV": 0, "nearest_atoms": ["Zn -0.74 -0.43 -1.21", "Li 0.74 0.43 1.21", "N -0.91 -0.53 0.82", "N 0.90 0.52 -1.79", "N -2.41 0.51 -1.78", "N -0.76 -2.35 -1.78", "N 0.79 0.45 3.23", "N 0.79 2.49 0.65", "N 2.54 -0.56 0.65"], "next_state_found": {"method": "HSE06", "higher_by_eV": {"HSE06": 0.02}, "net_spin_μB": 1, "structure": "One Li lies on a 4-fold site of Al, with 4 N at 1.96 to 2.14 Å. One Zn lies on a 4-fold site of Al, with 4 N at 1.98 to 2.04 Å. Those two atoms are 2.97 Å apart. Its largest moments, in μB, are 0.74 on N, 0.74 on N and -0.68 on N. With opposed moments it may be a broken-symmetry stand-in, in which case the true spin state and the gaps to other spins may differ."}}, {"method": "HSE06", "charge": -1, "stable_for_fermi_levels_eV": [0.92, 1.66], "net_spin_μB": 2, "structure": "One Li lies on a 4-fold site of Al, with 4 N at 1.92 to 2.23 Å. One Zn lies on a 4-fold site of Al, with 4 N at 1.98 to 2.04 Å. Those two atoms are 3.20 Å apart. Its largest moments, in μB, are 0.76 on N and 0.73 on N.", "energy_eV": {"HSE06": -2435.728}, "of_which_Kumagai_Oba_correction_eV": 0.238, "nearest_atoms": ["Li 0.84 0.49 -1.28", "Zn -0.84 -0.49 1.28", "N 0.74 2.34 -1.80", "N 2.39 -0.53 -1.80", "N 0.84 0.49 0.88", "N -2.46 0.51 0.67", "N -0.80 -2.39 0.67", "N -0.79 -0.46 3.31", "N -1.02 -0.59 -1.87"], "next_state_found": {"method": "HSE06", "higher_by_eV": {"HSE06": 0.1}, "net_spin_μB": 2, "structure": "One Zn lies on a 4-fold site of Al, with 4 N at 1.98 to 2.02 Å. One Li lies 0.34 Å from a 4-fold site of Al, with 4 N at 1.91 to 2.45 Å. Those two atoms are 2.83 Å apart. Its largest moments, in μB, are 0.73 on N and 0.73 on N."}}, {"method": "HSE06", "charge": -2, "stable_for_fermi_levels_eV": [1.66, 2.73], "net_spin_μB": 1, "structure": "One Li lies on a 4-fold site of Al, with 4 N at 1.96 to 2.27 Å. One Zn lies on a 4-fold site of Al, with 4 N at 1.98 to 2.06 Å. Those two atoms are 3.18 Å apart. Its largest moments, in μB, are 0.75 on N.", "energy_eV": {"HSE06": -2434.065}, "of_which_Kumagai_Oba_correction_eV": 0.881, "nearest_atoms": ["Li 0.78 0.45 -1.31", "Zn -0.78 -0.45 1.31", "N -0.87 -0.50 -1.77", "N 2.46 -0.49 -1.75", "N 0.81 2.38 -1.75", "N 0.91 0.53 0.95", "N -2.41 0.54 0.71", "N -0.74 -2.36 0.71", "N -0.74 -0.43 3.37"]}, {"method": "HSE06", "charge": -3, "stable_for_fermi_levels_eV": [2.73, 5.6], "net_spin_μB": 0, "structure": "One Li lies on a 4-fold site of Al, with 4 N at 1.95 to 2.08 Å. One Zn lies on a 4-fold site of Al, with 4 N at 1.96 to 2.07 Å. Those two atoms are 2.98 Å apart.", "energy_eV": {"HSE06": -2431.34}, "of_which_Kumagai_Oba_correction_eV": 1.932, "nearest_atoms": ["Li 0.76 0.44 1.20", "Zn -0.76 -0.44 -1.20", "N -0.88 -0.51 0.75", "N 0.87 0.50 -1.94", "N 2.43 -0.53 0.56", "N 0.76 2.38 0.56", "N -2.44 0.50 -1.94", "N -0.79 -2.37 -1.94", "N 0.77 0.45 3.28"], "next_state_found": {"method": "HSE06", "higher_by_eV": {"HSE06": 0.07}, "net_spin_μB": 0, "structure": "One Li lies on a 4-fold site of Al, with 4 N at 2.00 to 2.05 Å. One Zn lies on a 4-fold site of Al, with 4 N at 1.93 to 2.10 Å. Those two atoms are 3.00 Å apart."}}], "search": {"charges_tried": [-5, -4, -3, -2, -1, 0, 1, 2, 3], "r2SCAN_relaxations_in_the_small_cell": 509, "r2SCAN_relaxations_in_the_main_cell": 66, "HSE06_relaxations": 44}, "host_crystal": {"lattice": "relaxed in r²SCAN", "primitive_cell_Å": ["3.1066 0.0000 0.0000", "-1.5533 2.6904 0.0000", "0.0000 0.0000 4.9785"], "atoms_Å": ["Al 0.0000 1.7936 0.0010", "Al 1.5533 0.8968 2.4902", "N 0.0000 1.7936 1.9008", "N 1.5533 0.8968 4.3900"], "static_permittivity_in_r2SCAN_xx_yy_zz": [7.7, 7.7, 9.1], "supercells": {"small": {"atoms": 72, "nearest_image_Å": 9.6}, "main": {"atoms": 160, "nearest_image_Å": 12.4, "matrix": [[-4, 0, 0], [1, -2, 2], [2, 5, 0]], "k_point": [0.188, 0.145, 0.25]}, "large": {"atoms": 320, "nearest_image_Å": 15.9}}}, "notes_on_the_results": {"notes_with_values_in_HSE06_unless_they_name_another_method": ["Li_Al–Zn_Al(+1) has another spin within 0.1 eV, so its spin is undecided.", "Li_Al–Zn_Al(0) has another spin within 0.1 eV, so its spin is undecided.", "Li_Al–Zn_Al(+3) has a state in which atoms of the host have joined or left their sites to take the further holes, which isn't counted. It would lie under the less positive charges for a Fermi level below 0.79 eV.", "Li_Al(+1) has another spin within 0.1 eV, so its spin is undecided.", "Li_Al(+3) has a state in which atoms of the host have joined or left their sites to take the further holes, which isn't counted. It would lie under the less positive charges for a Fermi level below 0.23 eV.", "Li_Al(+4) has a state in which atoms of the host have joined or left their sites to take the further holes, which isn't counted. It would lie under the less positive charges for a Fermi level below 0.09 eV."]}, "run_times": ["search of many r²SCAN relaxations, four at a time, in the small cell, 13 runs (72 atoms): 347 to 1,249 s each on 16 vCPUs (AMD EPYC, Intel Xeon).", "r²SCAN relaxation, in the main cell, 70 runs: 26 to 177 s each on 8 vCPUs (AMD EPYC, Intel Xeon).", "HSE06 band edges, in the primitive cell (4 atoms): 8 s on 32 vCPUs (AMD EPYC).", "r²SCAN band edges, in the primitive cell, 2 runs (4 atoms): 6 to 10 s each on 32 vCPUs (AMD EPYC).", "HSE06 relaxation, in the main cell, 45 runs: 5 to 15 s each on one H100.", "r²SCAN relaxation, in the large cell: 29 s on 32 vCPUs (AMD EPYC).", "r²SCAN relaxation, in the large cell, 6 runs: 5 to 8 s each on one H100.", "PBE0 relaxation, in the main cell, 7 runs: 4 to 9 s each on one H100.", "PBE0 band edges, in the primitive cell (4 atoms): 9 s on 32 vCPUs (AMD EPYC)."]}